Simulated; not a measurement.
{"material": "amorphous SiO₂/largely crystalline HfO₂ with an oxide layer of 75% Ge and 25% Th", "family": "dipole layers between amorphous silica and largely crystalline hafnia", "design": {"dopant": "Ge", "codopant": "Th", "share": 25}, "added_cations_1e14_per_cm2": {"Ge": 5.44, "Th": 1.81}, "method": "Learned potentials made this structure. NEP89 quenched the two films, and PET-MAD relaxed them, and then, with every mass set to 25 u, melted the middle of the stack at 5000 K, held it at 3200 K for 4.5 ps, cooled it to 1400 K in 9 ps and then to 100 K, and relaxed it. r²SCAN at 500 eV (PAW, Γ point, dipole correction) then relaxed it for up to 12 steps, towards 0.12 eV/Å. Atoms tagged 0 stayed where the potentials put them, and those tagged 2 moved as one body. The undoped stacks' and crystalline oxides' values were calculated beforehand in the DFT code, with the same PAW files. A threshold shift is the vacuum step of a blank, which is the same stack with a layer of HfO₂, less this stack's.", "check_against_measurements": "This method missed its check: for six elements, differences between mean shifts were 0.32 V off, where 0.25 was allowed and predicting no change gives 0.44. That supports a large change's direction, and not its size. The other quantities are unchecked. No measured shift was compared for Ge. No measured shift was compared for Th.", "limits": "There is no silicon channel, gate metal or fixed charge, and the layer was put at the interface by hand. The potentials have no explicit long-range electrostatics. PET-MAD's energies favour large dipoles more than r²SCAN's do, so it probably exaggerates differences between layers. The slab's free faces can set its gap. The melt's height is fixed by an assumed volume for each oxide, which the added thickness mostly repeats.", "note": "This is one small glass. Its step scatters from glass to glass by 0.6 to 1.2 V, depending on the layer, so only the mean of many is a prediction. A state's shares are as the DFT code divides it among the atoms, and another division would give other shares.", "zero_of_the_shifts": "The blank only adds HfO₂ to HfO₂, which should shift nothing, yet its vacuum step lies 0.26 ± 0.05 V from that of the stack with no layer, for an unknown cause. So the zero of these shifts is unsure by about that much, and those from the blank were mostly more negative than the measured ones. This layer's mean shift is negative from the blank and positive from the stack with no layer, so the calculation doesn't show which way it moves a threshold.", "threshold_shift_of_all_cells_V": {"mean": -0.106, "standard_error": 0.07, "cells": 124, "mean_from_the_stack_with_no_layer": 0.166}, "r2SCAN": {"vacuum_step_hafnia_less_silica_eV": -0.304, "slab_gap_eV": 3.804, "highest_filled_state_shares": {"O": 0.93, "Si": 0.0, "Hf": 0.07, "Ge": 0.0, "Th": 0.0}, "lowest_empty_state_shares": {"O": 0.65, "Si": 0.21, "Hf": 0.02, "Ge": 0.12, "Th": 0.0}, "threshold_shift_V": -1.288, "largest_force_left_eV_per_angstrom": 0.094, "dopants": {"Ge": {"effective_coordination_number": 4.0, "oxygen_bond_angstrom": 1.758, "share_of_its_oxygens_on_Si": 0.43, "share_of_its_oxygens_on_Hf": 0.38}, "Th": {"effective_coordination_number": 5.75, "oxygen_bond_angstrom": 2.306, "share_of_its_oxygens_on_Si": 0.4, "share_of_its_oxygens_on_Hf": 0.3}}, "Si_O_Si_bridges": 40, "oxygens_on_one_Si": 15, "O_O_bonds": 0}, "structure_from_the_learned_potentials": {"cell_angstrom": [10.5, 10.5, 29.0], "elements": "O O O Si O O Si O O Si Si Si O O Si Si O Si O Si O Si Si Si O O Si O Si O O O Si Si O O Si O O Si O O Si O O O O O O O O O O Si O Si Si O O Si O O O O O O O O Si O O O O O O O Hf Hf Hf Hf Hf Hf O Hf O Hf O O O O Hf O Hf O O O Hf O O Hf O O O O O O Hf Hf O O O O Hf Hf O O O O O O O O O O Hf O O O O O Hf Hf Hf Hf O Hf O Hf O O O O O Hf O O Ge O Th O O O Ge O O Ge O Ge Ge Th O O O O Ge O O O", "tags": "100100001000001110111101111100100010100001000010111100110001100001110101211222212111111212221122221122111111212121212111212221212211222212121221111111111111111111111111", "positions_angstrom": [[1.761, 0.032, 12.687], [1.394, 6.51, 7.293], [8.62, 4.161, 5.036], [0.423, 6.716, 10.879], [8.257, 10.079, 8.576], [5.277, 7.773, 5.508], [3.845, 8.242, 6.076], [9.301, 0.424, 6.474], [6.898, 10.477, 10.816], [4.896, 7.31, 8.786], [1.675, 0.043, 8.662], [8.517, 4.153, 8.164], [9.757, 8.275, 7.207], [2.667, 0.768, 7.624], [8.162, 9.682, 10.147], [3.496, 3.354, 12.649], [2.948, 4.429, 16.097], [6.628, 7.547, 6.362], [4.368, 6.109, 9.698], [2.803, 0.511, 11.618], [5.482, 2.37, 10.066], [7.437, 7.463, 11.81], [4.367, 3.67, 6.079], [8.609, 2.768, 13.606], [9.442, 9.884, 11.122], [9.896, 5.61, 11.446], [8.474, 4.862, 11.254], [0.494, 7.95, 11.926], [2.022, 5.938, 5.911], [6.277, 7.185, 7.928], [7.712, 8.098, 10.338], [3.202, 4.806, 5.944], [3.911, 0.792, 6.614], [8.727, 9.536, 7.125], [3.705, 4.598, 11.669], [3.847, 7.892, 7.68], [9.847, 8.981, 12.463], [3.892, 2.138, 5.656], [4.679, 3.568, 7.668], [0.535, 7.675, 8.014], [0.061, 2.708, 6.205], [8.392, 3.597, 12.21], [7.195, 4.681, 5.706], [7.486, 8.92, 6.294], [1.434, 8.998, 8.258], [0.747, 5.16, 5.194], [4.877, 3.324, 13.492], [3.81, 9.864, 5.833], [10.413, 7.186, 9.418], [9.922, 1.908, 13.57], [7.262, 1.782, 13.758], [3.131, 2.088, 11.737], [7.202, 4.192, 7.244], [10.064, 4.243, 5.855], [8.546, 7.996, 12.815], [3.401, 6.005, 11.024], [5.148, 2.332, 8.596], [7.341, 6.294, 5.645], [0.371, 0.977, 8.46], [1.677, 3.997, 15.155], [2.338, 0.149, 10.112], [2.702, 7.331, 5.321], [9.688, 4.899, 7.307], [8.979, 2.593, 8.28], [5.714, 4.137, 5.228], [1.863, 6.07, 10.59], [3.597, 7.239, 12.066], [8.253, 4.648, 9.662], [9.943, 1.676, 7.329], [4.982, 8.644, 9.726], [5.21, 1.019, 7.61], [4.237, 10.271, 11.965], [9.965, 0.811, 23.964], [6.42, 6.024, 16.835], [9.634, 1.817, 19.542], [1.216, 3.204, 21.948], [2.968, 4.621, 22.43], [1.216, 1.958, 23.536], [8.222, 7.203, 23.539], [9.865, 5.634, 18.597], [6.468, 4.622, 22.429], [8.131, 3.074, 19.818], [2.681, 6.699, 19.483], [8.062, 8.481, 19.785], [4.662, 4.475, 18.244], [4.765, 9.758, 19.454], [5.901, 7.843, 19.322], [8.227, 8.452, 21.957], [6.629, 9.906, 20.348], [1.218, 5.732, 22.149], [9.969, 9.867, 22.442], [1.219, 8.453, 21.956], [1.017, 2.885, 19.829], [10.254, 7.041, 19.87], [9.972, 8.5, 23.919], [2.967, 8.501, 23.912], [8.217, 1.956, 23.534], [2.965, 3.254, 23.904], [4.458, 9.377, 17.463], [4.916, 5.239, 15.939], [9.966, 3.252, 23.909], [4.716, 0.483, 22.145], [4.258, 1.182, 19.366], [7.98, 1.412, 16.549], [10.019, 9.596, 20.29], [2.878, 3.933, 20.061], [6.149, 6.014, 18.763], [2.684, 5.216, 18.196], [4.719, 5.736, 22.141], [1.308, 9.05, 18.192], [6.465, 3.253, 23.9], [0.926, 4.178, 18.319], [2.965, 9.87, 22.438], [2.554, 8.36, 16.764], [2.972, 6.059, 23.958], [6.464, 4.538, 20.274], [8.219, 0.479, 22.15], [9.853, 4.382, 20.269], [0.924, 6.431, 17.357], [6.327, 9.64, 15.469], [2.967, 0.813, 23.96], [6.583, 2.141, 19.277], [1.215, 0.481, 22.151], [4.714, 3.209, 21.946], [6.467, 9.87, 22.438], [2.762, 10.194, 15.922], [6.469, 6.059, 23.957], [3.72, 6.655, 16.95], [8.223, 3.204, 21.948], [8.22, 5.732, 22.145], [10.417, 0.154, 18.521], [4.824, 2.975, 19.763], [4.716, 1.959, 23.53], [4.72, 7.205, 23.536], [9.968, 6.057, 23.962], [9.969, 4.619, 22.434], [6.106, 3.398, 15.899], [1.219, 7.204, 23.54], [8.574, 9.43, 18.143], [6.47, 8.501, 23.909], [3.0, 9.463, 20.353], [4.718, 8.458, 21.953], [6.465, 0.812, 23.958], [1.424, 8.122, 19.962], [4.047, 8.632, 14.61], [4.57, 1.145, 15.018], [5.474, 9.542, 11.083], [1.0, 2.73, 15.816], [1.075, 0.805, 14.685], [0.647, 5.224, 14.831], [7.271, 5.886, 11.725], [2.269, 3.534, 13.691], [0.283, 6.716, 15.666], [8.059, 6.538, 18.986], [9.198, 7.293, 15.964], [5.781, 2.258, 14.522], [8.378, 4.022, 17.894], [7.905, 3.106, 16.43], [4.618, 7.532, 13.443], [8.423, 9.568, 15.839], [1.421, 7.937, 15.193], [1.505, 1.274, 18.919], [5.132, 6.078, 14.166], [9.945, 9.7, 13.881], [4.619, 10.013, 15.726], [10.364, 0.072, 16.498], [8.558, 3.769, 14.929], [6.004, 8.208, 12.324]]}, "structure_after_r2SCAN": {"cell_angstrom": [10.5, 10.5, 29.0], "elements": "O O O Si O O Si O O Si Si Si O O Si Si O Si O Si O Si Si Si O O Si O Si O O O Si Si O O Si O O Si O O Si O O O O O O O O O O Si O Si Si O O Si O O O O O O O O Si O O O O O O O Hf Hf Hf Hf Hf Hf O Hf O Hf O O O O Hf O Hf O O O Hf O O Hf O O O O O O Hf Hf O O O O Hf Hf O O O O O O O O O O Hf O O O O O Hf Hf Hf Hf O Hf O Hf O O O O O Hf O O Ge O Th O O O Ge O O Ge O Ge Ge Th O O O O Ge O O O", "tags": "100100001000001110111101111100100010100001000010111100110001100001110101211222212111111212221122221122111111212121212111212221212211222212121221111111111111111111111111", "positions_angstrom": [[1.835, 0.007, 12.644], [1.394, 6.51, 7.293], [8.62, 4.161, 5.036], [0.458, 6.688, 10.854], [8.257, 10.079, 8.576], [5.277, 7.773, 5.508], [3.845, 8.242, 6.076], [9.301, 0.424, 6.474], [6.936, 10.446, 10.832], [4.896, 7.31, 8.786], [1.675, 0.043, 8.662], [8.517, 4.153, 8.164], [9.757, 8.275, 7.207], [2.667, 0.768, 7.624], [8.194, 9.663, 10.146], [3.628, 3.243, 12.554], [3.106, 4.248, 16.004], [6.628, 7.547, 6.362], [4.39, 6.096, 9.688], [2.866, 0.476, 11.569], [5.559, 2.388, 10.045], [7.493, 7.44, 11.796], [4.367, 3.67, 6.079], [8.757, 2.668, 13.478], [9.507, 9.863, 11.07], [9.943, 5.577, 11.422], [8.517, 4.836, 11.236], [0.543, 7.924, 11.891], [2.022, 5.938, 5.911], [6.277, 7.185, 7.928], [7.745, 8.075, 10.318], [3.202, 4.806, 5.944], [3.911, 0.792, 6.614], [8.727, 9.536, 7.125], [3.705, 4.572, 11.67], [3.847, 7.892, 7.68], [9.916, 8.977, 12.419], [3.892, 2.138, 5.656], [4.679, 3.568, 7.668], [0.535, 7.675, 8.014], [0.061, 2.708, 6.205], [8.469, 3.519, 12.107], [7.195, 4.681, 5.706], [7.486, 8.92, 6.294], [1.434, 8.998, 8.258], [0.747, 5.16, 5.194], [5.068, 3.184, 13.282], [3.81, 9.864, 5.833], [10.416, 7.164, 9.404], [10.097, 1.862, 13.399], [7.427, 1.658, 13.625], [3.21, 2.05, 11.566], [7.202, 4.192, 7.244], [10.064, 4.243, 5.855], [8.597, 8.02, 12.778], [3.419, 5.972, 11.01], [5.148, 2.332, 8.596], [7.341, 6.294, 5.645], [0.371, 0.977, 8.46], [1.814, 3.903, 15.055], [2.376, 0.086, 10.082], [2.702, 7.331, 5.321], [9.688, 4.899, 7.307], [8.979, 2.593, 8.28], [5.714, 4.137, 5.228], [1.894, 6.051, 10.534], [3.626, 7.203, 12.048], [8.261, 4.682, 9.641], [9.943, 1.676, 7.329], [5.002, 8.642, 9.714], [5.21, 1.019, 7.61], [4.294, 10.248, 11.951], [10.171, 0.575, 23.849], [6.57, 5.898, 16.707], [9.832, 1.617, 19.426], [1.422, 2.968, 21.833], [3.174, 4.385, 22.314], [1.422, 1.723, 23.421], [8.428, 6.967, 23.424], [10.056, 5.431, 18.5], [6.674, 4.386, 22.314], [8.326, 2.867, 19.688], [2.816, 6.511, 19.339], [8.309, 8.28, 19.67], [4.849, 4.33, 18.111], [4.973, 9.55, 19.371], [6.074, 7.634, 19.211], [8.433, 8.217, 21.841], [6.854, 9.695, 20.23], [1.424, 5.496, 22.034], [10.175, 9.632, 22.327], [1.425, 8.217, 21.841], [1.222, 2.685, 19.714], [10.412, 6.863, 19.763], [10.178, 8.264, 23.803], [3.173, 8.266, 23.797], [8.423, 1.72, 23.419], [3.172, 3.018, 23.789], [4.635, 9.242, 17.377], [5.07, 5.102, 15.838], [10.172, 3.016, 23.794], [4.923, 0.247, 22.03], [4.498, 0.988, 19.326], [8.187, 1.284, 16.39], [10.224, 9.397, 20.178], [3.086, 3.728, 19.939], [6.364, 5.831, 18.646], [2.865, 5.028, 18.071], [4.925, 5.5, 22.026], [1.472, 8.859, 18.064], [6.671, 3.017, 23.785], [1.126, 3.993, 18.23], [3.171, 9.634, 22.323], [2.748, 8.248, 16.624], [3.178, 5.823, 23.842], [6.666, 4.328, 20.164], [8.425, 0.244, 22.035], [10.04, 4.171, 20.156], [1.003, 6.215, 17.194], [6.444, 9.595, 15.352], [3.173, 0.577, 23.845], [6.782, 2.032, 19.0], [1.421, 0.245, 22.036], [4.921, 2.973, 21.83], [6.673, 9.634, 22.322], [2.921, 10.139, 15.873], [6.675, 5.823, 23.841], [3.841, 6.497, 16.807], [8.429, 2.968, 21.833], [8.426, 5.496, 22.03], [10.614, -0.028, 18.412], [5.031, 2.798, 19.632], [4.922, 1.723, 23.415], [4.926, 6.97, 23.42], [10.174, 5.822, 23.846], [10.175, 4.383, 22.318], [6.271, 3.259, 15.762], [1.425, 6.968, 23.425], [8.764, 9.256, 18.031], [6.676, 8.265, 23.794], [3.192, 9.25, 20.236], [4.924, 8.222, 21.838], [6.671, 0.577, 23.843], [1.599, 7.942, 19.84], [4.168, 8.501, 14.625], [4.697, 1.072, 14.886], [5.526, 9.493, 11.092], [0.998, 2.729, 15.732], [1.189, 0.777, 14.65], [0.93, 5.199, 14.6], [7.338, 5.862, 11.745], [2.45, 3.269, 13.669], [0.432, 6.616, 15.515], [8.26, 6.369, 18.824], [9.334, 7.198, 15.688], [5.939, 2.14, 14.371], [8.568, 3.871, 17.767], [8.071, 2.974, 16.296], [4.677, 7.422, 13.415], [8.561, 9.453, 15.748], [1.555, 7.871, 15.1], [1.713, 1.095, 18.777], [5.214, 5.939, 14.048], [10.05, 9.696, 13.826], [4.758, 9.962, 15.662], [10.518, -0.06, 16.409], [8.699, 3.667, 14.798], [6.046, 8.148, 12.305]]}, "run_times": ["melt and quench of 2 cells with the learned potential PET-MAD, 64 runs (168 atoms): 2,076 to 5,942 s each on 4 vCPUs (AMD EPYC, Intel Xeon).", "r²SCAN relaxation, 127 runs (168 atoms): 163 to 1,431 s each on 16 vCPUs (AMD EPYC, Intel Xeon).", "HSE06 single point, 4 runs (168 atoms): 518 to 877 s each on 16 vCPUs (AMD EPYC, Intel Xeon)."]}